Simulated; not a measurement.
{"material": "amorphous Ge₄₄Si₁₃S₃₀Te₁₃", "family": "selector and phase-change alloys", "design": {"base": "Ge", "second": "Te", "second_percent": 13, "third": "Si", "third_percent": 13, "fourth": "S", "fourth_percent": 30}, "nominal_atomic_percent": {"Ge": 44.0, "S": 30.0, "Si": 13.0, "Te": 13.0}, "method": "One cell of this glass, which learned potentials quenched from the melt and DFT then relaxed. One cell's values scatter about the glass's. The melts were cooled under a load, which was chosen to bring six trial glasses near their measured densities. So fast a quench leaves more disorder than a real glass has, and the composition may really crystallise or unmix. VASP then calculated the cells in r²SCAN+rVV10 at one k-point, without spin. A learned potential proposes how the ions follow a strain or a field, and directions in which it slides are pinned. That can leave one cell's modulus a fifth too high. The moduli are Voigt's averages, an upper bound. Neighbours are counted within 0.4 Å of the sum of their covalent radii but not across four-membered rings, and their means are over the atoms. The mean bond length averages each kind of bond's median. The formation energy is from the elements' crystals and molecules, with no correction. The electrons' responses are plain r²SCAN's. The spectrum is of independent electrons on a finer mesh, with the empty bands raised by HSE06's shift. Tauc's line is fitted where α is 100,000 to 400,000 per cm. The index is at 1550 nm, from that spectrum alone. The index leaves out the defects' absorption, below the Tauc gap or under 0.25 eV in r²SCAN. A nearly gapless cell's index can be a fifth from the others'.", "check_against_measurements": {"summary": "Against measurements on chalcogenide films and glasses, this method's mean error, and its root-mean-square error in a change, were: density 3% low and 4% (32 cases, and 1 with no value); Young's modulus 14% low and 20% (32 cases); index 7% high and 11% (18 cases); dielectric constant κ 4% high and 24% (8 cases, and 2 with no value); Tauc gap 22% low and 29% (27 cases). Over amorphous materials of all sorts, they were 1% high and 2% for 50 bond lengths, and 1% high and 13% for 53 coordination numbers. Between like materials the Tauc gap did no better than predicting no change. There were too few cases to judge dielectric constant κ. No formation energy or thermal conductivity was compared.", "properties": {"density": {"bar": "met", "least_change_taken_as_resolved": "10%"}, "Young's modulus": {"bar": "missed, with an error in a change of 20%, against a bar of 13% and 44% for predicting no change", "least_change_taken_as_resolved": "22%"}, "refractive index": {"bar": "missed, with an error in a change of 11%, against a bar of 3.5% and 22% for predicting no change", "least_change_taken_as_resolved": "13%"}, "mean bond length": {"bar": "missed, with an error in a change of 2.7% among films, against a bar of 2% and 22% for predicting no change", "least_change_taken_as_resolved": "4%"}, "mean coordination number": {"bar": "missed, with an error in a change of 13% (15% among films), against a bar of 10% and 69% for predicting no change", "least_change_taken_as_resolved": "17%"}}, "failed": {"Tauc gap, between like materials": "an error in a change of 29%, against a bar of 9% and 24% for predicting no change"}}, "atoms_in_the_cell": {"Ge": 44, "S": 30, "Si": 13, "Te": 13}, "density_g_per_cm3": 3.903, "youngs_modulus_gpa": 38.92, "mean_coordination": 3.14, "mean_bond_length_angstrom": 2.393, "formation_energy_ev_per_atom": -0.158, "static_dielectric_constant": 12.584, "refractive_index": 3.316, "tauc_gap_ev": 1.1, "bulk_modulus_gpa": 24.149, "shear_modulus_gpa": 15.803, "electronic_dielectric_constant": 9.299, "hse06_gap_between_levels_at_gamma_ev": 1.07, "failures": [], "structure_from_the_learned_potential": {"cubic_cell_side_angstrom": 13.904, "positions_angstrom": {"Ge": [[7.919, 11.573, 8.681], [12.218, 8.578, 12.892], [9.532, 11.5, 2.428], [10.234, 11.794, 12.202], [0.079, 10.039, 2.505], [7.982, 4.604, 5.384], [3.488, 5.755, 8.595], [8.822, 4.051, 7.682], [5.992, 11.144, 2.035], [8.336, 11.166, 4.73], [8.696, 0.862, 9.627], [1.426, 6.48, 0.951], [10.018, 9.572, 13.325], [8.334, 12.632, 10.87], [10.677, 3.546, 1.117], [7.197, 9.311, 8.24], [4.156, 6.834, 4.271], [8.553, 8.221, 11.919], [3.747, 5.25, 6.159], [6.618, 8.816, 1.4], [6.551, 13.794, 12.262], [12.249, 6.944, 2.906], [8.653, 7.799, 9.452], [13.464, 8.077, 1.023], [7.549, 5.587, 9.348], [5.3, 6.526, 10.022], [5.364, 1.9, 3.958], [7.956, 6.921, 4.514], [5.178, 8.963, 9.619], [6.253, 8.452, 12.832], [2.331, 6.293, 12.489], [7.321, 9.008, 5.744], [0.895, 3.955, 1.386], [9.799, 7.171, 2.845], [7.007, 4.786, 1.52], [11.935, 1.521, 4.628], [1.998, 7.377, 3.214], [4.858, 6.446, 12.472], [6.173, 6.761, 2.777], [9.067, 9.19, 1.657], [8.005, 4.546, 11.553], [9.34, 12.243, 6.769], [9.265, 5.567, 1.018], [7.54, 3.139, 3.351]], "S": [[0.424, 12.314, 5.494], [4.099, 3.512, 2.592], [13.885, 2.981, 8.697], [12.951, 13.524, 9.422], [0.596, 11.496, 12.074], [4.657, 2.962, 12.908], [13.887, 3.441, 13.158], [11.369, 10.994, 10.43], [1.391, 0.871, 11.278], [2.154, 0.753, 7.828], [2.06, 8.544, 11.926], [11.151, 13.251, 4.275], [0.045, 1.31, 3.415], [1.44, 6.57, 8.974], [2.478, 0.92, 0.578], [2.098, 9.634, 3.339], [5.535, 0.688, 1.602], [13.815, 9.374, 9.31], [11.207, 2.893, 11.219], [3.212, 9.677, 8.773], [3.361, 3.601, 9.223], [7.732, 12.133, 1.028], [0.21, 12.182, 1.843], [2.021, 3.778, 5.895], [2.958, 13.414, 3.752], [11.386, 11.245, 7.039], [5.434, 10.131, 11.544], [4.055, 11.589, 0.891], [12.201, 9.994, 3.954], [8.376, 1.292, 12.995]], "Si": [[6.141, 4.544, 13.159], [3.66, 13.472, 1.728], [1.788, 8.499, 9.832], [0.615, 1.038, 9.286], [9.089, 2.451, 11.355], [11.977, 2.581, 13.189], [12.3, 11.738, 5.186], [4.164, 2.218, 0.941], [0.803, 13.256, 3.597], [13.705, 13.367, 11.432], [13.132, 10.068, 11.198], [9.47, 6.138, 12.612], [1.946, 2.892, 7.815]], "Te": [[5.711, 3.605, 6.364], [6.049, 12.339, 4.43], [11.853, 6.262, 11.781], [12.499, 4.318, 2.799], [9.407, 0.978, 7.121], [9.623, 1.672, 2.565], [10.685, 7.858, 7.823], [11.206, 5.184, 7.777], [6.058, 1.169, 9.725], [0.052, 6.81, 4.902], [5.678, 12.843, 8.134], [4.705, 9.088, 5.395], [12.023, 13.821, 13.342]]}}, "structure_relaxed_by_dft": {"cubic_cell_side_angstrom": 13.803, "positions_angstrom": {"Ge": [[7.948, 11.657, 8.564], [12.147, 8.494, 12.715], [9.489, 11.556, 2.311], [10.142, 11.728, 12.142], [0.092, 9.959, 2.401], [7.904, 4.572, 5.24], [3.467, 5.791, 8.396], [8.87, 4.236, 7.485], [5.901, 11.073, 1.998], [8.324, 10.954, 4.534], [8.369, 0.968, 9.724], [1.433, 6.412, 0.871], [9.962, 9.472, 13.223], [8.186, 12.541, 10.855], [10.633, 3.445, 1.163], [7.291, 9.3, 8.108], [4.178, 6.799, 4.14], [8.482, 8.175, 11.789], [3.775, 5.214, 6.006], [6.587, 8.775, 1.348], [6.411, 13.594, 12.368], [12.187, 6.886, 2.928], [8.708, 7.705, 9.325], [13.356, 7.966, 0.968], [7.515, 5.522, 9.29], [5.256, 6.546, 9.864], [5.188, 1.891, 4.014], [7.915, 6.88, 4.461], [5.213, 8.995, 9.467], [6.169, 8.423, 12.7], [2.236, 6.225, 12.266], [7.274, 8.928, 5.643], [0.927, 3.922, 1.288], [9.747, 7.141, 2.82], [6.995, 4.72, 1.492], [11.75, 1.661, 4.842], [1.988, 7.27, 3.152], [4.764, 6.431, 12.306], [6.191, 6.72, 2.708], [9.024, 9.183, 1.652], [7.918, 4.533, 11.536], [9.45, 11.981, 6.507], [9.264, 5.496, 1.029], [7.434, 3.005, 3.307]], "S": [[0.462, 12.044, 5.543], [4.036, 3.576, 2.603], [0.041, 2.864, 8.548], [12.967, 13.342, 9.308], [0.624, 11.377, 12.009], [4.53, 2.971, 12.845], [13.728, 3.361, 12.995], [11.259, 10.964, 10.343], [1.49, 0.818, 11.174], [2.288, 0.701, 7.724], [2.066, 8.518, 11.776], [10.946, 13.178, 4.947], [13.727, 1.227, 3.641], [1.42, 6.584, 8.844], [2.357, 0.941, 0.657], [2.079, 9.535, 3.283], [5.419, 0.703, 1.665], [13.719, 9.395, 9.17], [11.019, 2.747, 11.122], [3.218, 9.713, 8.651], [3.371, 3.638, 9.077], [7.616, 12.101, 0.944], [0.228, 12.15, 1.861], [2.064, 3.696, 5.744], [2.92, 13.304, 3.82], [11.329, 10.812, 7.078], [5.42, 10.145, 11.421], [3.941, 11.506, 0.885], [12.022, 10.003, 3.791], [8.212, 1.306, 13.125]], "Si": [[6.026, 4.547, 13.077], [3.556, 13.374, 1.761], [1.794, 8.516, 9.689], [0.736, 0.957, 9.173], [8.91, 2.416, 11.472], [11.841, 2.501, 13.072], [12.247, 11.481, 5.287], [4.056, 2.236, 0.99], [0.778, 13.094, 3.688], [13.687, 13.243, 11.324], [13.035, 10.019, 11.074], [9.431, 6.114, 12.534], [2.002, 2.838, 7.672]], "Te": [[5.737, 3.586, 6.402], [6.078, 12.279, 4.411], [11.75, 6.217, 11.539], [12.489, 4.267, 2.818], [9.145, 1.583, 7.354], [9.6, 1.57, 2.674], [10.661, 7.618, 7.545], [11.315, 4.979, 7.796], [5.727, 1.063, 9.839], [0.049, 6.831, 4.936], [5.668, 12.788, 7.936], [4.675, 9.022, 5.355], [12.003, 13.658, 13.252]]}}, "run_times": ["melt and quench on a learned NEP in LAMMPS, and an anneal on PET-MAD-S 1.6, 6 runs (100 atoms): 1,125 to 1,348 s each on 4 vCPUs (AMD EPYC).", "r²SCAN+rVV10 relaxation in VASP, 6 runs (100 atoms): 473 to 1,067 s each on 16 vCPUs (AMD EPYC, Intel Xeon).", "r²SCAN response to a field in VASP, 4 runs (100 atoms): 1,361 to 1,620 s each on 16 vCPUs (AMD EPYC, Intel Xeon).", "r²SCAN+rVV10 force constants in VASP, 4 runs (100 atoms): 365 to 508 s each on 16 vCPUs (AMD EPYC, Intel Xeon).", "r²SCAN+rVV10 elastic constants in VASP, 6 runs (100 atoms): 709 to 1,316 s each on 16 vCPUs (AMD EPYC, Intel Xeon).", "HSE06 levels in VASP, 4 runs (100 atoms): 148 to 161 s each on 16 vCPUs (AMD EPYC, Intel Xeon).", "r²SCAN optical spectrum in VASP, 4 runs (100 atoms): 344 to 886 s each on 16 vCPUs (AMD EPYC, Intel Xeon)."]}